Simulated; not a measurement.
{"formula": "Zr2PI2", "space_group": "P-3m1", "property": "orbital make-up of the electronic states", "method": {"name": "r²SCAN+rVV10, with Löwdin's projections of the states", "program": "our DFT code", "known_error": "In our tests on 61 crystals, our DFT code and VASP agreed within 0.05 eV on a centre and 1 point on a share nine times in ten, but another choice of orbitals often changes a share by 10 to 60% of itself, and typically moves a centre by 0.1 eV, or by 0.3 for an early metal's d and 0.7 for a metal's p."}, "notes": ["Our DFT code projects the states on free atoms' orbitals, made orthogonal by Löwdin's method, and our own script averages over energy, so counts and shares are approximate.", "A shell's centre is the mean energy of the middle 80% of its filled states, over all its element's atoms, and its marks are the means around their 10% and 90% points. Its count includes its share of the bonds, so a formally empty shell has one too.", "Energies are from the Fermi level, and states are counted down to −17 eV. A shell may have gaps between its marks, so its centre is a mean and needn't be a level. Weight in a distant band can pull a mark far out, and the centre too.", "Densities of states are of both spins, and are converged to about 5%, except beside narrow peaks and in dips. Those at the Fermi level are averaged over about 0.1 eV, so beside a steep edge they take in its tail.", "The rest of the states lies in shells that aren't named, such as most elements' outer s, or in no orbital, as between the atoms. Most metals' empty p shells aren't projected on, so their neighbours' counts and shares take in part of that weight.", "These states are calculated without spin–orbit coupling, which would split I 5p."], "values": {"filled_shells": {"Zr 4d": {"electrons_per_atom": 3.1, "centre_eV": -3.18, "lower_mark_eV": null, "upper_mark_eV": -0.5}, "P 3p": {"electrons_per_atom": 3.7, "centre_eV": -4.36, "lower_mark_eV": -5.8, "upper_mark_eV": -3.3}, "I 5p": {"electrons_per_atom": 5.2, "centre_eV": -4.31, "lower_mark_eV": -5.8, "upper_mark_eV": -2.9}}, "states_at_the_fermi_level_per_eV_per_atom": 0.23, "mean_states_per_eV_per_atom_in_ranges_from_the_fermi_level": {"−1.5 to 0 eV": 0.31, "−0.3 to 0 eV": 0.29, "0 to 0.3 eV": 0.23, "0 to 1.5 eV": 0.6}, "shares_at_the_fermi_level_percent": {"Zr 4d": 82, "I 5p": 11, "P 3p": 2, "the rest": 5}, "states_at_the_fermi_level_per_eV_per_atom_of_its_element": {"Zr 4d": 0.48, "P 3p": 0.025, "I 5p": 0.064}}, "structure": {"cell": {"a": 3.917, "c": 10.016}, "sites": [["Zr", "2d", "1/3", "2/3", 0.123], ["P", "1a", 0, 0, 0], ["I", "2d", "1/3", "2/3", 0.674]], "relaxed_in": "r²SCAN+rVV10", "starting_structure": "a calculated one from the Open Quantum Materials Database"}, "ground_state": {"method": "r²SCAN+rVV10", "program": "our DFT code", "energy_above_hull_meV_per_atom": 0, "magnetic_order": "none"}, "notes_on_the_results": {"notes": ["Part of Zr 4d lies far down, among the s bands, which pull its lower mark down to −7.8 eV, so that isn't given as a value.", "Within 1.5 eV of the Fermi level the density of states, per eV and atom and averaged over about 0.1 eV, is highest (1.27) at +1.40 eV. Within 1.5 eV of the Fermi level it is lowest (0.19) at −0.80 eV."]}, "run_times": {"this_property": ["Our DFT code, r²SCAN+rVV10 single point with density of states (5 atoms, 484 k-points, 2,527-point k-mesh for the density of states): 15 s on 16 vCPUs (Intel Xeon)."]}}